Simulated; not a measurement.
{"material": "amorphous SiO₂/largely crystalline HfO₂ with an oxide layer of 50% Nd and 50% U, at 3.6×10¹⁴ cations/cm²", "family": "thinner and thicker dipole layers between amorphous silica and largely crystalline hafnia", "design": {"dopant": "U", "codopant": "Nd", "share": 50, "cations": 4}, "added_cations_1e14_per_cm2": {"Nd": 1.81, "U": 1.81}, "method": "Learned potentials made this structure. NEP89 quenched the two films, and PET-MAD relaxed them, and then, with every mass set to 25 u, melted the middle of the stack at 5000 K, held it at 3200 K for 4.5 ps, cooled it to 1400 K in 9 ps and then to 100 K, and relaxed it. r²SCAN in our DFT code at 500 eV (PAW, Γ point, dipole correction) then relaxed it for up to 12 steps, towards 0.12 eV/Å. Atoms tagged 0 stayed where the potentials put them, and those tagged 2 moved as one body. The undoped stacks' and crystalline oxides' values were calculated beforehand in our DFT code, with the same PAW files. A threshold shift is the vacuum step of a blank, which is the same stack with a layer of HfO₂, less this stack's. The learned potential is poor for open 4f shells, so it melted La in place of Nd, and only the DFT relaxation tells the two apart. There Nd is trivalent, with its 4f electrons held in the core, so their levels are left out of the gap. The blank's layer has as many cations as this one. What HSE06 adds to the blank is taken from a blank with eight. No cell was tested for whether bonds still join the silica to the hafnia.", "check_against_measurements": "At this dose the method failed its check. With La, Al and Y, mean shifts from the blank were 0.165 V off, where predicting no shift gives 0.166, though the three came out in the measured order. From the stack with no layer, which wasn't the check's zero, they were 0.05 V off. The measured values were interpolated or scaled from other doses, and the other elements and quantities are unchecked at this one. No measured shift was compared for Nd. No measured shift was compared for U.", "limits": "There is no silicon channel, gate metal or fixed charge, and the layer was put at the interface by hand. The potentials have no explicit long-range electrostatics. PET-MAD's energies favour large dipoles more than r²SCAN's do, so it probably exaggerates differences between layers. The slab's free faces can set its gap. The melt's height is fixed by an assumed volume for each oxide, which the added thickness mostly repeats.", "note": "This is one small glass. Its step scatters from glass to glass by 0.6 to 1.2 V, depending on the layer, so only the mean of many is a prediction. A state's shares are as our DFT code divides it among the atoms, and another division would give other shares.", "caution": "Some of these results are doubtful; see the notes after them.", "zero_of_the_shifts": "The blank only adds HfO₂ to HfO₂, which should shift nothing, yet its vacuum step lies 0.21 ± 0.05 V from that of the stack with no layer, for an unknown cause. So the zero of these shifts is unsure by about that much, and those from the blank were mostly more negative than the measured ones.", "threshold_shift_of_all_cells_V": {"mean": -0.228, "standard_error": 0.063, "cells": 125, "mean_from_the_stack_with_no_layer": -0.016}, "r2SCAN": {"vacuum_step_hafnia_less_silica_eV": -1.25, "slab_gap_eV": 1.921, "highest_filled_state_shares": {"O": 0.95, "Si": 0.0, "Hf": 0.05, "Nd": 0.0, "U": 0.0}, "lowest_empty_state_shares": {"O": 0.11, "Si": 0.0, "Hf": 0.0, "Nd": 0.0, "U": 0.89}, "threshold_shift_V": 0.062, "largest_force_left_eV_per_angstrom": 0.084, "dopants": {"Nd": {"effective_coordination_number": 5.44, "oxygen_bond_angstrom": 2.399, "share_of_its_oxygens_on_Si": 0.55, "share_of_its_oxygens_on_Hf": 0.82}, "U": {"effective_coordination_number": 4.73, "oxygen_bond_angstrom": 2.044, "share_of_its_oxygens_on_Si": 0.42, "share_of_its_oxygens_on_Hf": 0.75}}, "Si_O_Si_bridges": 38, "oxygens_on_one_Si": 21, "O_O_bonds": 0}, "structure_from_the_learned_potentials": {"cell_angstrom": [10.5, 10.5, 28.0], "elements": "O O O O O O Si O O O O O Si Si O O Si O O Si O O Si Si O O O Si O Si Si O O O O O Si O O O Si O O Si Si Si O Si Si Si Si Si O O Si Si O O O O O Si O O Si O O O O O O O Hf O Hf Hf O Hf Hf Hf O Hf O O O O O O O Hf Hf O Hf Hf O O O O Hf O O O Hf O O O O Hf O O O O O Hf O O O Hf Hf Hf O Hf O O O Hf Hf O O O O O O O O O O Hf Hf O O O Hf O O Nd O O O O Nd O O O O U U", "tags": "1101110100001111010000111111010101100110101000101111100111111001100000012111212122221221212121112122112121121112211121111222212211221222212111221111111111111", "positions_angstrom": [[5.834, 3.102, 10.732], [0.808, 0.394, 13.327], [5.738, 10.232, 6.141], [6.249, 6.392, 13.559], [3.318, 10.328, 17.588], [4.258, 0.882, 10.564], [6.43, 6.566, 7.369], [1.524, 4.832, 12.328], [1.25, 0.537, 7.254], [0.655, 1.933, 5.134], [3.642, 8.702, 6.579], [6.142, 5.999, 8.891], [8.411, 5.416, 18.159], [4.898, 6.51, 9.892], [10.047, 1.371, 8.968], [3.75, 7.316, 13.929], [0.728, 7.141, 7.77], [2.193, 1.783, 9.333], [9.621, 7.134, 5.224], [8.644, 1.46, 8.108], [10.139, 5.967, 7.528], [3.02, 0.403, 5.461], [3.035, 4.681, 11.852], [5.856, 1.476, 14.049], [7.939, 8.999, 12.067], [9.004, 2.553, 17.295], [1.167, 8.098, 13.822], [1.626, 10.295, 17.312], [0.461, 9.756, 5.028], [4.739, 6.052, 14.067], [0.999, 1.764, 8.291], [3.863, 5.536, 10.708], [2.16, 6.698, 7.118], [1.096, 7.403, 9.336], [0.362, 6.589, 17.187], [4.944, 6.432, 6.655], [1.363, 0.512, 5.638], [7.692, 2.478, 8.935], [5.274, 7.158, 19.317], [7.773, 0.113, 7.882], [3.229, 0.501, 9.397], [8.379, 9.39, 5.712], [0.458, 9.129, 16.879], [7.14, 9.61, 6.769], [4.124, 10.233, 6.519], [3.674, 7.267, 7.29], [6.519, 2.449, 17.008], [10.28, 2.947, 6.119], [1.571, 8.492, 10.451], [7.637, 0.083, 12.169], [2.669, 8.339, 13.228], [7.344, 2.484, 10.519], [0.262, 8.986, 11.221], [0.056, 8.493, 7.175], [9.87, 8.713, 5.722], [4.583, 2.258, 11.349], [4.823, 1.92, 12.894], [2.632, 8.009, 11.622], [4.842, 5.344, 15.551], [1.633, 9.417, 18.888], [6.682, 2.832, 14.374], [9.252, 5.818, 6.171], [8.962, 2.128, 6.657], [5.739, 7.273, 11.042], [2.153, 0.527, 14.208], [9.746, 4.379, 5.528], [3.961, 7.389, 8.885], [6.796, 8.162, 7.432], [7.65, 5.815, 6.577], [4.055, 0.388, 8.012], [0.745, 3.134, 7.434], [2.354, 9.696, 9.679], [5.261, 6.725, 21.441], [8.703, 6.797, 19.036], [8.222, 3.264, 15.577], [3.444, 3.496, 15.21], [5.26, 2.841, 22.914], [6.989, 8.626, 18.679], [3.51, 4.137, 22.545], [5.218, 0.824, 17.28], [1.761, 2.842, 22.917], [7.012, 9.388, 22.542], [0.011, 0.358, 21.156], [7.01, 2.888, 20.96], [8.707, 1.543, 19.425], [5.263, 8.094, 22.912], [5.26, 0.034, 22.966], [1.829, 1.744, 19.418], [3.509, 2.887, 20.96], [5.309, 6.135, 17.513], [3.511, 9.388, 22.542], [9.131, 0.592, 12.455], [7.008, 4.138, 22.544], [10.474, 2.587, 18.807], [6.692, 7.489, 17.13], [6.811, 4.912, 18.319], [3.511, 0.36, 21.153], [2.448, 2.162, 14.146], [8.759, 6.724, 21.442], [0.014, 8.138, 20.956], [7.036, 10.291, 17.15], [3.658, 2.508, 16.923], [0.011, 9.385, 22.543], [9.018, 1.398, 15.11], [3.512, 5.61, 21.155], [1.437, 3.987, 18.401], [5.228, 1.97, 19.176], [1.76, 6.724, 21.44], [9.182, 7.065, 13.219], [3.144, 9.872, 13.567], [2.104, 4.799, 15.747], [8.761, 8.093, 22.913], [8.76, 0.034, 22.971], [7.3, 2.863, 18.779], [8.94, 9.29, 18.449], [5.305, 9.717, 18.856], [0.012, 2.885, 20.962], [10.007, 9.254, 13.017], [0.088, 8.05, 18.615], [3.321, 2.981, 18.861], [3.538, 7.294, 17.332], [5.262, 1.474, 21.442], [3.512, 8.137, 20.958], [1.76, 5.283, 22.968], [5.26, 5.284, 22.969], [2.107, 5.738, 17.671], [1.761, 1.474, 21.444], [8.762, 2.843, 22.917], [3.996, 4.779, 13.287], [0.436, 0.962, 17.593], [8.757, 5.283, 22.971], [7.009, 5.61, 21.155], [8.645, 5.192, 16.553], [7.014, 8.138, 20.957], [1.76, 8.092, 22.911], [7.013, 0.362, 21.154], [1.762, 0.033, 22.97], [3.578, 8.628, 18.889], [0.01, 4.138, 22.546], [3.911, 4.837, 18.346], [9.034, 4.217, 19.084], [1.786, 6.889, 19.342], [8.763, 1.475, 21.445], [0.008, 5.61, 21.157], [3.243, 3.155, 11.339], [0.058, 6.032, 14.808], [9.585, 3.976, 14.271], [7.072, 0.89, 10.904], [1.855, 0.237, 15.73], [8.481, 3.176, 11.405], [10.413, 2.638, 12.555], [6.72, 0.247, 13.484], [4.979, 0.969, 15.291], [9.118, 9.278, 15.005], [8.535, 6.641, 10.492], [9.108, 0.02, 16.531], [7.568, 6.807, 11.988]]}, "structure_after_r2SCAN": {"cell_angstrom": [10.5, 10.5, 28.0], "elements": "O O O O O O Si O O O O O Si Si O O Si O O Si O O Si Si O O O Si O Si Si O O O O O Si O O O Si O O Si Si Si O Si Si Si Si Si O O Si Si O O O O O Si O O Si O O O O O O O Hf O Hf Hf O Hf Hf Hf O Hf O O O O O O O Hf Hf O Hf Hf O O O O Hf O O O Hf O O O O Hf O O O O O Hf O O O Hf Hf Hf O Hf O O O Hf Hf O O O O O O O O O O Hf Hf O O O Hf O O Nd O O O O Nd O O O O U U", "tags": "1101110100001111010000111111010101100110101000101111100111111001100000012111212122221221212121112122112121121112211121111222212211221222212111221111111111111", "positions_angstrom": [[5.906, 3.132, 10.702], [0.87, 0.395, 13.591], [5.738, 10.232, 6.141], [6.487, 6.496, 13.524], [3.697, 10.766, 17.678], [4.272, 0.976, 10.568], [6.43, 6.566, 7.369], [1.761, 5.091, 12.558], [1.25, 0.537, 7.254], [0.655, 1.933, 5.134], [3.642, 8.702, 6.579], [6.142, 5.999, 8.891], [8.768, 5.671, 18.0], [4.959, 6.581, 9.895], [10.051, 1.344, 8.955], [3.979, 7.44, 13.797], [0.728, 7.141, 7.77], [2.203, 1.817, 9.325], [9.621, 7.134, 5.224], [8.644, 1.46, 8.108], [10.139, 5.967, 7.528], [3.02, 0.403, 5.461], [3.195, 4.807, 11.929], [6.083, 1.699, 13.977], [7.956, 9.004, 12.094], [9.398, 2.727, 17.091], [1.387, 8.154, 13.767], [2.042, 10.583, 17.183], [0.461, 9.756, 5.028], [4.969, 6.188, 14.027], [0.999, 1.764, 8.291], [3.978, 5.599, 10.739], [2.16, 6.698, 7.118], [1.1, 7.424, 9.331], [0.776, 6.919, 16.92], [4.944, 6.432, 6.655], [1.363, 0.512, 5.638], [7.733, 2.526, 8.917], [5.645, 7.453, 19.192], [7.773, 0.113, 7.882], [3.255, 0.551, 9.4], [8.379, 9.39, 5.712], [0.637, 9.552, 16.737], [7.14, 9.61, 6.769], [4.124, 10.233, 6.519], [3.674, 7.267, 7.29], [6.883, 2.75, 16.902], [10.28, 2.947, 6.119], [1.64, 8.508, 10.414], [7.76, 0.113, 12.115], [2.852, 8.401, 13.081], [7.412, 2.493, 10.504], [0.386, 9.026, 11.257], [0.056, 8.493, 7.175], [9.87, 8.713, 5.722], [4.63, 2.35, 11.34], [4.944, 2.059, 12.889], [2.745, 7.966, 11.512], [5.097, 5.566, 15.526], [1.979, 9.628, 18.639], [6.882, 3.078, 14.249], [9.252, 5.818, 6.171], [8.962, 2.128, 6.657], [5.878, 7.339, 11.002], [2.38, 0.517, 14.162], [9.746, 4.379, 5.528], [3.961, 7.389, 8.885], [6.796, 8.162, 7.432], [7.65, 5.815, 6.577], [4.055, 0.388, 8.012], [0.745, 3.134, 7.434], [2.398, 9.733, 9.671], [5.633, 7.009, 21.305], [9.097, 7.045, 18.866], [8.442, 3.51, 15.477], [3.694, 3.549, 15.077], [5.633, 3.125, 22.778], [7.361, 8.874, 18.566], [3.883, 4.421, 22.408], [5.567, 1.118, 17.232], [2.133, 3.126, 22.78], [7.384, 9.672, 22.406], [0.383, 0.642, 21.02], [7.383, 3.171, 20.824], [9.1, 1.84, 19.276], [5.636, 8.377, 22.776], [5.633, 0.317, 22.83], [2.164, 2.018, 19.288], [3.881, 3.17, 20.823], [5.66, 6.41, 17.4], [3.883, 9.672, 22.406], [9.296, 0.521, 12.336], [7.381, 4.421, 22.408], [10.87, 2.862, 18.627], [7.067, 7.741, 17.014], [7.175, 5.193, 18.214], [3.883, 0.643, 21.016], [2.582, 2.163, 14.188], [9.131, 7.007, 21.306], [0.387, 8.422, 20.819], [7.409, 10.589, 17.016], [4.028, 2.787, 16.855], [0.384, 9.669, 22.407], [9.206, 1.664, 14.874], [3.884, 5.894, 21.019], [1.803, 4.298, 18.306], [5.62, 2.275, 19.076], [2.133, 7.007, 21.304], [9.389, 7.168, 13.159], [3.262, 9.981, 13.225], [2.404, 4.908, 15.634], [9.134, 8.376, 22.777], [9.133, 0.318, 22.835], [7.657, 3.151, 18.691], [9.278, 9.579, 18.381], [5.705, 9.997, 18.736], [0.384, 3.169, 20.826], [10.148, 9.236, 13.06], [0.413, 8.294, 18.402], [3.657, 3.299, 18.757], [3.914, 7.603, 17.218], [5.634, 1.758, 21.305], [3.884, 8.42, 20.821], [2.133, 5.567, 22.831], [5.633, 5.567, 22.832], [2.472, 6.025, 17.499], [2.133, 1.757, 21.308], [9.134, 3.127, 22.781], [4.274, 4.869, 13.274], [0.99, 1.381, 17.226], [9.13, 5.567, 22.834], [7.382, 5.893, 21.018], [8.988, 5.413, 16.405], [7.387, 8.422, 20.82], [2.133, 8.376, 22.775], [7.386, 0.645, 21.018], [2.134, 0.317, 22.833], [3.963, 8.926, 18.773], [0.382, 4.421, 22.41], [4.262, 5.142, 18.261], [9.413, 4.46, 18.889], [2.099, 7.14, 19.18], [9.135, 1.759, 21.309], [0.381, 5.894, 21.02], [3.295, 3.269, 11.407], [0.481, 6.031, 14.572], [9.748, 4.168, 14.108], [7.171, 0.882, 10.841], [2.571, -0.043, 15.631], [8.549, 3.132, 11.428], [10.375, 2.511, 12.716], [6.92, 0.444, 13.442], [5.239, 1.234, 15.255], [9.219, 9.52, 15.001], [8.673, 6.776, 10.414], [9.429, 0.337, 16.423], [7.735, 6.869, 11.925]]}, "notes_on_the_results": {"known_limit": "Where our DFT code holds a lanthanide's 4f shell in the core, it uses pslibrary's PAW files with an added f projector. That projector was set by agreement with VASP, so a repeat in VASP isn't wholly independent. "}, "run_times": ["melt and quench of 2 cells with the learned potential PET-MAD, 64 runs (157 atoms): 1,991 to 5,179 s each on 4 vCPUs (AMD EPYC, Intel Xeon).", "r²SCAN relaxation in our DFT code, 126 runs (157 atoms): 367 to 2,082 s each on 16 vCPUs (AMD EPYC, Intel Xeon).", "HSE06 single point in our DFT code, 4 runs (157 atoms): 545 to 947 s each on 16 vCPUs (AMD EPYC)."]}